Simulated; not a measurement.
{"formula": "Cs2Li2US4", "space_group": "C2/m", "property": "Bader charges", "method": {"name": "r²SCAN+rVV10, with Bader's analysis of the density", "program": "our DFT code", "known_error": "In our tests on over 100 crystals, our DFT code's and VASP's mean charges of an element differed by 0.01 e in the median, and by about 0.3 e at most, in perchlorates, where our DFT code's match a calculation with all the electrons."}, "notes": ["Sites are numbered by element in the order of the structure's list, and are given only where an element's atoms differ by 0.05 e or more.", "A Bader charge is not an oxidation state: in a salt it's usually smaller, and in an alloy it also counts how the atoms share the space.", "Our own script averages the atoms' charges, and gives any maximum of the density on a bond between two like atoms of a non-metal or metalloid to those atoms.", "The values leave out spin–orbit coupling.", "The remaining notes are on the crystal's structure and ground state.", "A partly filled 5f shell has several states in r²SCAN, and a calculation can end in one that is up to 0.1 eV per atom above the lowest, with another gap and another ranking of the magnetic orders.", "The ground state's moments on uranium are the spins alone, without the orbital moments that spin–orbit coupling brings. The real moments on uranium, and their order, may be quite different, or they may vanish.", "r²SCAN puts the filled 5f levels of uranium too high and the empty ones too low, so the real gap may be much wider than r²SCAN's.", "r²SCAN+rVV10 can choose the wrong magnetic order, or give one to a crystal that really has none."], "caution": "The crystal's structure or ground state is in some doubt; see the notes after the results.", "values": {"mean_charges_e": {"Cs": 0.79, "Li": 0.87, "U": 2.12, "S": -1.36}, "charges_of_unlike_sites_e": {"S1": -1.43, "S2": -1.3}, "mean_basin_volumes_Å3": {"Cs": 36.1, "Li": 3.5, "U": 19.9, "S": 33.6}}, "structure": {"cell": {"a": 15.004, "b": 4.16, "c": 7.898, "beta": 108.65}, "sites": [["Cs", "4i", 0.14, 0, 0.5623], ["Li", "4i", 0.3194, 0, 0.0152], ["U", "2a", 0, 0, 0], ["S", "4i", 0.189, 0, 0.1448], ["S", "4i", 0.4818, 0, 0.2166]], "relaxed_in": "r²SCAN+rVV10", "starting_structure": "a calculated one from the Alexandria database"}, "ground_state": {"method": "r²SCAN+rVV10", "program": "our DFT code", "energy_above_hull_meV_per_atom": null, "magnetic_order": "ferromagnetic", "kind_of_order_is_decided_in_this_method": false}, "notes_on_the_results": {"notes": ["The remaining notes are on the crystal's structure and ground state.", "The magnetic order is undecided, since the lowest states are too close to rank with confidence.", "The gap can differ in other magnetic orders that lie close in energy.", "The f electrons can settle in several states here, and a plain start needn't reach the lowest. So after a first relaxation and search of the magnetic orders, our DFT code searched for it, on coarse settings and with no symmetry imposed. The r²SCAN+rVV10 structure and order were then found again, starting from that search's orbitals, which have less symmetry than the structure that is given, as the final ones may. A lower state may still exist, as in a larger cell. The crystal isn't compared with competing phases, since their orbitals weren't searched in that way. The ground state wasn't run with spin–orbit coupling."]}, "run_times": {"this_property": ["Our DFT code, r²SCAN+rVV10 single point with Bader charges (9 atoms, 200 k-points, spin-polarised): 4.2 min on 4 vCPUs (Intel Xeon)."]}}